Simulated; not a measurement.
{"formula": "Ni3Zn", "space_group": "I4/mmm", "property": "magnetocrystalline anisotropy and orbital moments", "method": {"name": "r²SCAN with spin–orbit coupling, in the projected form, by second variation, summed by tetrahedra", "program": "dft", "known_error": "On 20 ferromagnetic metals in our tests, given their measured structures and orders, it had the measured easy direction for 16 and the anisotropy constant within a factor of two for 10, but another order can reverse its sign. r²SCAN has no unique form for spins that can tilt. On 60 random magnets with small cells, in the DFT code but with smearing, older PAW data and coarser k-meshes, the spin–orbit part in its multicollinear form, which we trust less, differed from the projected form's by a median of 21%, and had the other sign for 6. In the projected form, second variation came within 10% of self-consistent runs for 56 of the 58 of those that had both."}, "notes": ["The anisotropy field is 2K/M, the magnetic hardness is √(K/μ₀M²), and the bound on the energy product is for a coercivity as large as that field.", "The anisotropy is for 0 K, and includes the dipolar energy. We haven't tested the orbital moments against measurements.", "An element's sites are numbered as they come in the structure.", "The remaining notes are on the crystal's structure and ground state.", "r²SCAN can give a metal moments that are too large, or that the real one lacks, and can choose the wrong order."], "values": {"anisotropy_constant_MJ_per_m3": 1.66, "anisotropy_energy_meV_per_magnetic_atom": 0.15, "easy_axis": "c", "direction_is_clear_of_the_k_point_error": true, "anisotropy_field_T": 10, "magnetic_hardness_parameter": 3.51, "bound_on_the_energy_product_kJ_per_m3": 34, "spin_magnetisation_T": 0.41, "orbital_moments_μB": {"spins along c": {"Ni1": 0.069, "Ni2": 0.034}, "spins along a": {"Ni1": 0.059, "Ni2": 0.032}}}, "structure": {"cell": {"a": 3.575, "c": 6.904}, "sites": [["Ni", "2a", 0, 0, 0], ["Ni", "4d", 0, 0.5, 0.25], ["Zn", "2b", 0, 0, 0.5]], "relaxed_in": "r²SCAN", "starting_structure": "a calculated one from the Materials Project"}, "ground_state": {"method": "r²SCAN", "program": "dft", "energy_above_hull_meV_per_atom": 20, "magnetic_order": "ferromagnetic"}, "notes_on_the_results": {"notes": ["Spin–orbit coupling is added to the collinear state by second variation. In r²SCAN the spin moments within atomic spheres are Ni1 0.73, Ni2 0.50 μB.", "The easy axis is c. Spins at right angles to it, along a, cost 0.153 meV per magnetic atom more, so K = 1.66 MJ/m³, to within about 0.11 from the k-points and how they are summed.", "In meV per magnetic atom, the energy along a less that along c is made of +0.132 from spin–orbit coupling in second variation with smearing, +0.021 from removing the smearing and +0.000 from the dipolar fields between the atoms (without a sample's shape). Half the change in each element's spin–orbit energy is Ni +0.136, Zn −0.006. That splits what two elements cause together equally between them, and would add up to the first part if second order were exact.", "Orbital moments are means over a site's atoms, projected on orthogonalised (Löwdin) atomic orbitals, in second variation, and positive where parallel to the atom's spin.", "The dipolar part is summed over the spin density of the run without spin–orbit coupling. It leaves out each atom's field on itself, taking an atom to be all the points that lie nearest to it.", "In its projected form, r²SCAN sees the spin density only along the direction that is being tested, so a tilt of the spins away from that direction has no exchange field.", "The finest k-mesh has 23,328 points. The directions' energies are summed on it by tetrahedra, which have no smearing but converge more slowly with the k-mesh. The density, the spin and orbital moments and the elements' shares have a Gaussian smearing of 0.1 eV. The PAW data and the cutoff, of 528 eV, are the defaults of the DFT code."]}, "run_times": {"this_property": ["r²SCAN single point (4 atoms, 864 k-points, spin-polarised): 15 s on 4 vCPUs (Intel Xeon).", "NumPy and SciPy, dipolar sum over the spin density: 2 s on 4 vCPUs (Intel Xeon).", "r²SCAN single point with force-theorem magnetic anisotropy, continued from the converged state, 2 runs (4 atoms, 864 k-points, spin-polarised): 2.0 min (6,912-point k-mesh for the non-self-consistent bands) and 3.5 min (23,328-point k-mesh for the non-self-consistent bands) on 4 vCPUs (Intel Xeon).", "Together these used 23 vCPU-minutes."]}}